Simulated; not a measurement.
{"series": "dissociative adsorption, as the reaction changes (crystal: 4H-SiC; face: (0001) with bilayer steps; cover of the other sites: H; at an atom of a step's edge and the lower terrace's nearest (bare C and bare Si))", "what_changes": "the reaction", "about": "These values are gathered from the members' own records, and the series may have further members that aren't given here. A pair of members is compared in the methods that have both. The methods disagree on it if two put it in opposite orders, each by more than any stated margin, and it's otherwise too close to tell if one is within that margin. Signs are counted likewise. A percentage is null where the mean size is within the margin. Agreement between methods doesn't show that they're right.", "quantities": [{"quantity": "the barrier from the lowest earlier minimum on the surface to the saddle, in eV"}, {"quantity": "the largest rise on the whole way from the reactants to the products, any desorption included, in eV"}, {"quantity": "the saddle's energy from the gas, in eV"}, {"quantity": "the adsorption energy, in eV", "methods_and_checks": ["Plane-wave PAW DFT on slabs in the DFT code, with no zero-point terms. A learned potential proposed the structures, r²SCAN+rVV10 converged them, and any other method is a single point on those. This sort of step missed our check against measurements. Against 3 measured activation energies of hydrides' and HCl's sticking on Si(001) and Ge(001), with zero-point terms added and the lowest of our mechanisms for each, r²SCAN+rVV10 was off by 0.33 eV on average (98% of their mean size), and too low in each. On the same structures the error was 0.26 eV (77%) in HSE06-D3(BJ), 0.21 eV (62%) in rev-vdW-DF2, 0.19 eV (57%) in RPBE. An apparent activation energy of sticking is only a rough measure of the saddle's energy from the gas. RPBE has no dispersion term, so can put a state that dispersion binds, as it does a large adsorbed molecule, far too high. The methods' agreement is therefore also counted without it."], "members": [{"member": "Al(CH₃)₃(g) → Al(CH₃)₂* + CH₃*", "note": "Its own record lists a doubt.", "r²SCAN+rVV10": -0.45, "HSE06-D3(BJ)": -0.57, "rev-vdW-DF2": -0.45, "RPBE": 0.21}, {"member": "AlCl₃(g) → AlCl₂* + Cl*", "r²SCAN+rVV10": -3.65, "HSE06-D3(BJ)": -4.18, "rev-vdW-DF2": -3.59, "RPBE": -2.3}, {"member": "B(CH₃)₃(g) → B(CH₃)₂* + CH₃*", "note": "Its own record lists a doubt.", "r²SCAN+rVV10": -0.33, "HSE06-D3(BJ)": -0.44, "rev-vdW-DF2": -0.35, "RPBE": 0.19}, {"member": "CH₃Cl(g) → CH₃* + Cl*", "note": "Its own record lists a doubt. Its reaction energy is for the product in which CH₃ goes to the C atom and Cl to the Si atom, and its other values are for a path on which CH₃ goes to the Si atom and Cl to the C atom.", "r²SCAN+rVV10": -0.82, "HSE06-D3(BJ)": -1.08, "rev-vdW-DF2": -0.89, "RPBE": -0.04}, {"member": "C₃H₈(g) → CH(CH₃)₂* + H*", "r²SCAN+rVV10": -0.31, "HSE06-D3(BJ)": -0.4, "rev-vdW-DF2": -0.34, "RPBE": 0.18}, {"member": "GeH₄(g) → GeH₃* + H*", "note": "Its own record lists a doubt. Its reaction energy is for the product in which GeH₃ goes to the Si atom and H to the C atom, and its other values are for a path on which GeH₃ goes to the C atom and H to the Si atom.", "r²SCAN+rVV10": -0.22, "HSE06-D3(BJ)": -0.34, "rev-vdW-DF2": -0.23, "RPBE": 0.14}, {"member": "NH₃(g) → NH₂* + H*", "r²SCAN+rVV10": -0.27, "HSE06-D3(BJ)": -0.29, "rev-vdW-DF2": -0.27, "RPBE": -0.02}, {"member": "PH₃(g) → PH₂* + H*", "r²SCAN+rVV10": -1.44, "HSE06-D3(BJ)": -1.82, "rev-vdW-DF2": -1.47, "RPBE": -0.71}, {"member": "SiCl₃CH₃(g) → SiCl₂CH₃* + Cl*", "r²SCAN+rVV10": -0.47, "HSE06-D3(BJ)": -0.87, "rev-vdW-DF2": -0.59, "RPBE": 0.53}, {"member": "SiCl₄(g) → SiCl₃* + Cl*", "r²SCAN+rVV10": -0.36, "HSE06-D3(BJ)": -0.53, "rev-vdW-DF2": -0.35, "RPBE": 0.21}, {"member": "SiF₄(g) → SiF₃* + F*", "note": "Its own record lists a doubt.", "r²SCAN+rVV10": -0.26, "HSE06-D3(BJ)": -0.29, "rev-vdW-DF2": -0.21, "RPBE": 0.13}, {"member": "SiHCl₃(g) → SiCl₃* + H*", "r²SCAN+rVV10": -0.38, "HSE06-D3(BJ)": -0.58, "rev-vdW-DF2": -0.4, "RPBE": 0.21}, {"member": "SiHCl₃(g) → SiHCl₂* + Cl*", "note": "Its own record lists a doubt. Its reaction energy is for the product in which SiHCl₂ goes to the C atom and Cl to the Si atom, and its other values are for a path on which SiHCl₂ goes to the Si atom and Cl to the C atom.", "r²SCAN+rVV10": -0.35, "HSE06-D3(BJ)": -0.72, "rev-vdW-DF2": -0.5, "RPBE": 0.47}, {"member": "SiH₂Cl₂(g) → SiHCl₂* + H*", "note": "Its own record lists a doubt.", "r²SCAN+rVV10": -0.38, "HSE06-D3(BJ)": -0.69, "rev-vdW-DF2": -0.54, "RPBE": 0.32}, {"member": "SiH₂Cl₂(g) → SiH₂Cl* + Cl*", "note": "Its own record lists a doubt. Its reaction energy is for the product in which SiH₂Cl goes to the C atom and Cl to the Si atom, and its other values are for a path on which SiH₂Cl goes to the Si atom and Cl to the C atom.", "r²SCAN+rVV10": -0.36, "HSE06-D3(BJ)": -0.71, "rev-vdW-DF2": -0.51, "RPBE": 0.41}, {"member": "SiH₃CH₃(g) → SiH₂CH₃* + H*", "note": "Its own record lists a doubt. Its reaction energy is for the product in which SiH₂CH₃ goes to the C atom and H to the Si atom, and its other values are for a path on which SiH₂CH₃ goes to the Si atom and H to the C atom.", "r²SCAN+rVV10": -0.71, "HSE06-D3(BJ)": -1.05, "rev-vdW-DF2": -0.82, "RPBE": 0.03}, {"member": "SiH₃Cl(g) → SiH₃* + Cl*", "r²SCAN+rVV10": -0.29, "HSE06-D3(BJ)": -0.42, "rev-vdW-DF2": -0.31, "RPBE": 0.15}, {"member": "SiH₄(g) → SiH₃* + H*", "r²SCAN+rVV10": -0.21, "HSE06-D3(BJ)": -0.33, "rev-vdW-DF2": -0.23, "RPBE": 0.13}], "agreement": {"margin": 0.03, "all methods but RPBE": {"on_each_member's_sign": {"agree": 18, "disagree": 0}, "on_each_pair's_order": {"agree": 122, "disagree": 7, "too_close_to_tell": 24}}, "all methods": {"on_each_member's_sign": {"agree": 3, "disagree": 13, "too_close_to_tell": 2}, "on_each_pair's_order": {"agree": 59, "disagree": 73, "too_close_to_tell": 21}}, "HSE06-D3(BJ) against r²SCAN+rVV10": {"on_each_member's_sign": {"agree": 18, "disagree": 0}, "on_each_pair's_order": {"agree": 123, "disagree": 7, "too_close_to_tell": 23}, "mean_difference": -0.225, "mean_absolute_difference_as_percent_of_the_mean_size": 36.0, "mean_absolute_difference_in_changes_between_members_as_percent_of_their_mean_size": 28.1}, "rev-vdW-DF2 against r²SCAN+rVV10": {"on_each_member's_sign": {"agree": 18, "disagree": 0}, "on_each_pair's_order": {"agree": 127, "disagree": 3, "too_close_to_tell": 23}, "mean_difference": -0.0439, "mean_absolute_difference_as_percent_of_the_mean_size": 9.1, "mean_absolute_difference_in_changes_between_members_as_percent_of_their_mean_size": 12.7}, "RPBE against r²SCAN+rVV10": {"on_each_member's_sign": {"agree": 3, "disagree": 13, "too_close_to_tell": 2}, "on_each_pair's_order": {"agree": 65, "disagree": 56, "too_close_to_tell": 32}, "mean_difference": 0.639, "mean_absolute_difference_as_percent_of_the_mean_size": 102.1, "mean_absolute_difference_in_changes_between_members_as_percent_of_their_mean_size": 49.1}}}, {"quantity": "the reaction energy, in eV", "methods_and_checks": ["Plane-wave PAW DFT on slabs in the DFT code, with no zero-point terms. A learned potential proposed the structures, r²SCAN+rVV10 converged them, and any other method is a single point on those. This sort of step missed our check against measurements. Against 3 measured activation energies of hydrides' and HCl's sticking on Si(001) and Ge(001), with zero-point terms added and the lowest of our mechanisms for each, r²SCAN+rVV10 was off by 0.33 eV on average (98% of their mean size), and too low in each. On the same structures the error was 0.26 eV (77%) in HSE06-D3(BJ), 0.21 eV (62%) in rev-vdW-DF2, 0.19 eV (57%) in RPBE. An apparent activation energy of sticking is only a rough measure of the saddle's energy from the gas. RPBE has no dispersion term, so can put a state that dispersion binds, as it does a large adsorbed molecule, far too high. The methods' agreement is therefore also counted without it."], "members": [{"member": "Al(CH₃)₃(g) → Al(CH₃)₂* + CH₃*", "note": "Its own record lists a doubt.", "r²SCAN+rVV10": -3.72, "HSE06-D3(BJ)": -4.16, "rev-vdW-DF2": -3.59, "RPBE": -2.23}, {"member": "B(CH₃)₃(g) → B(CH₃)₂* + CH₃*", "note": "Its own record lists a doubt.", "r²SCAN+rVV10": -2.72, "HSE06-D3(BJ)": -3.08, "rev-vdW-DF2": -2.68, "RPBE": -1.26}, {"member": "BH₃(g) → BH₂* + H*", "r²SCAN+rVV10": -3.85, "HSE06-D3(BJ)": -4.12, "rev-vdW-DF2": -3.84, "RPBE": -3.21}, {"member": "CH₃Cl(g) → CH₃* + Cl*", "note": "Its own record lists a doubt. Its reaction energy is for the product in which CH₃ goes to the C atom and Cl to the Si atom, and its other values are for a path on which CH₃ goes to the Si atom and Cl to the C atom.", "r²SCAN+rVV10": -3.86, "HSE06-D3(BJ)": -4.2, "rev-vdW-DF2": -3.79, "RPBE": -2.75}, {"member": "C₃H₈(g) → CH(CH₃)₂* + H*", "r²SCAN+rVV10": -2.27, "HSE06-D3(BJ)": -2.64, "rev-vdW-DF2": -2.28, "RPBE": -1.07}, {"member": "GeH₄(g) → GeH₃* + H*", "note": "Its own record lists a doubt. Its reaction energy is for the product in which GeH₃ goes to the Si atom and H to the C atom, and its other values are for a path on which GeH₃ goes to the C atom and H to the Si atom.", "r²SCAN+rVV10": -3.38, "HSE06-D3(BJ)": -3.83, "rev-vdW-DF2": -3.36, "RPBE": -2.57}, {"member": "H₂O(g) → OH* + H*", "r²SCAN+rVV10": -4.67, "HSE06-D3(BJ)": -4.77, "rev-vdW-DF2": -4.52, "RPBE": -3.93}, {"member": "NH₃(g) → NH₂* + H*", "r²SCAN+rVV10": -4.08, "HSE06-D3(BJ)": -4.27, "rev-vdW-DF2": -3.97, "RPBE": -3.3}, {"member": "PH₃(g) → PH₂* + H*", "r²SCAN+rVV10": -3.53, "HSE06-D3(BJ)": -3.97, "rev-vdW-DF2": -3.5, "RPBE": -2.71}, {"member": "SiCl₃CH₃(g) → SiCl₂CH₃* + Cl*", "r²SCAN+rVV10": -2.25, "HSE06-D3(BJ)": -2.79, "rev-vdW-DF2": -2.28, "RPBE": -0.78}, {"member": "SiCl₄(g) → SiCl₃* + Cl*", "r²SCAN+rVV10": -2.26, "HSE06-D3(BJ)": -2.82, "rev-vdW-DF2": -2.31, "RPBE": -0.83}, {"member": "SiF₄(g) → SiF₃* + F*", "note": "Its own record lists a doubt.", "r²SCAN+rVV10": -3.27, "HSE06-D3(BJ)": -3.48, "rev-vdW-DF2": -3.14, "RPBE": -2.19}, {"member": "SiHCl₃(g) → SiCl₃* + H*", "r²SCAN+rVV10": -2.73, "HSE06-D3(BJ)": -3.24, "rev-vdW-DF2": -2.76, "RPBE": -1.61}, {"member": "SiHCl₃(g) → SiHCl₂* + Cl*", "note": "Its own record lists a doubt. Its reaction energy is for the product in which SiHCl₂ goes to the C atom and Cl to the Si atom, and its other values are for a path on which SiHCl₂ goes to the Si atom and Cl to the C atom.", "r²SCAN+rVV10": -2.63, "HSE06-D3(BJ)": -3.17, "rev-vdW-DF2": -2.64, "RPBE": -1.29}, {"member": "SiH₂Cl₂(g) → SiHCl₂* + H*", "note": "Its own record lists a doubt.", "r²SCAN+rVV10": -3.26, "HSE06-D3(BJ)": -3.73, "rev-vdW-DF2": -3.24, "RPBE": -2.16}, {"member": "SiH₂Cl₂(g) → SiH₂Cl* + Cl*", "note": "Its own record lists a doubt. Its reaction energy is for the product in which SiH₂Cl goes to the C atom and Cl to the Si atom, and its other values are for a path on which SiH₂Cl goes to the Si atom and Cl to the C atom.", "r²SCAN+rVV10": -2.88, "HSE06-D3(BJ)": -3.4, "rev-vdW-DF2": -2.85, "RPBE": -1.64}, {"member": "SiH₃CH₃(g) → SiH₂CH₃* + H*", "note": "Its own record lists a doubt. Its reaction energy is for the product in which SiH₂CH₃ goes to the C atom and H to the Si atom, and its other values are for a path on which SiH₂CH₃ goes to the Si atom and H to the C atom.", "r²SCAN+rVV10": -3.26, "HSE06-D3(BJ)": -3.68, "rev-vdW-DF2": -3.23, "RPBE": -2.33}, {"member": "SiH₃Cl(g) → SiH₃* + Cl*", "r²SCAN+rVV10": -2.98, "HSE06-D3(BJ)": -3.46, "rev-vdW-DF2": -2.95, "RPBE": -1.85}, {"member": "SiH₄(g) → SiH₃* + H*", "r²SCAN+rVV10": -3.27, "HSE06-D3(BJ)": -3.68, "rev-vdW-DF2": -3.24, "RPBE": -2.48}], "agreement": {"margin": 0.03, "all methods but RPBE": {"on_each_member's_sign": {"agree": 19, "disagree": 0}, "on_each_pair's_order": {"agree": 157, "disagree": 3, "too_close_to_tell": 11}}, "all methods": {"on_each_member's_sign": {"agree": 19, "disagree": 0}, "on_each_pair's_order": {"agree": 152, "disagree": 11, "too_close_to_tell": 8}}, "HSE06-D3(BJ) against r²SCAN+rVV10": {"on_each_member's_sign": {"agree": 19, "disagree": 0}, "on_each_pair's_order": {"agree": 157, "disagree": 2, "too_close_to_tell": 12}, "mean_difference": -0.401, "mean_absolute_difference_as_percent_of_the_mean_size": 12.5, "mean_absolute_difference_in_changes_between_members_as_percent_of_their_mean_size": 19.2}, "rev-vdW-DF2 against r²SCAN+rVV10": {"on_each_member's_sign": {"agree": 19, "disagree": 0}, "on_each_pair's_order": {"agree": 160, "disagree": 0, "too_close_to_tell": 11}, "mean_difference": 0.0368, "mean_absolute_difference_as_percent_of_the_mean_size": 1.6, "mean_absolute_difference_in_changes_between_members_as_percent_of_their_mean_size": 8.4}, "RPBE against r²SCAN+rVV10": {"on_each_member's_sign": {"agree": 19, "disagree": 0}, "on_each_pair's_order": {"agree": 154, "disagree": 4, "too_close_to_tell": 13}, "mean_difference": 1.09, "mean_absolute_difference_as_percent_of_the_mean_size": 34.0, "mean_absolute_difference_in_changes_between_members_as_percent_of_their_mean_size": 42.0}}}]}